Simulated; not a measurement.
{"material": "LuPd2Si2", "space_group": "I4/mmm (139)", "method": "Plane-wave PAW DFT in our DFT code, on a perfect, fully ordered crystal, which may really be disordered, or stable only at another pressure or temperature. The main method, r²SCAN, relaxed it at 0 K within its space group, and searched its primitive cell for a lower electronic or magnetic state. Its Fermi surface is in r²SCAN, PBEsol, LAK (the meta-GGA of Lebeda, Aschebrock and Kümmel), HSE06 and r²SCAN with spin–orbit coupling, all from that structure and any moments, with no further search. Spin–orbit coupling is left out unless it's named. The interpolated bands were cut into sheets at a row of energies, for a thermal mean at 295 K, and Chambers's formula was summed over the electrons' semiclassical orbits on them, without magnetic breakdown. Except in any section on phonons, the scattering isn't calculated. Every state is assumed to have either the same mean free path λ or the same relaxation time, whose size then cancels from the weak-field Hall coefficient.", "definitions": "The Hall tensor R is that of E = (R B) × J, and is negative for electrons. Its mean is a third of its trace. The Hall density is 1/|eR|, from that mean, and counts the carriers only for a single round pocket. ρλ is the resistivity times an equal path, and its mean is that of the mean conductivity. The Hall mobility is the size of the mean R over the mean resistivity, so in an anisotropic metal it mixes directions. It's left out where the anisotropy is extreme, or puts it above the mobility for every choice of axes. The ballistic conductance is per area of the named plane. x lies along a, y in the plane of a and b, and z at right angles to both.", "tests": "Our tests, as shares of a Hall tensor's largest component (or of 0.5e-10 m³/C, if that is more), for assumed scattering: in the main method, finer meshes and sheets moved about 4,000 metals' tensors at 0 K by a median 0.3%, about one in 100 by over 10%, and the worst by 56%. Our own sum over the triangles stands in for the orbits where the usual sheets failed, where ρλ differs over tenfold between directions, or where the tensors at 0 and 295 K lie very far apart. In PBEsol, VASP with BoltzTraP2 repeated 131 cells of up to 8 atoms within a median 2.5% for equal paths and 5% for equal times, though a tenth were over about 20% off, and the worst 73%. The finer settings moved the mean transverse magnetoresistance at 100 T nm by a median 0.3% of itself and up to 20%, where it's over 0.001%. HSE06's k-mesh is twice as coarse as the others', and neither it nor the phonons' meshes were tested.", "lab_check": "Our Hall coefficients missed their lab check, which was fixed beforehand for equal paths. In 15 nonmagnetic compounds at room temperature, two of them silicides and none an aluminide, the main method's differed from the measured ones by a median 59%, with one sign wrong, and 5 of 14 elements' signs were wrong too. For equal times the compounds' differed by 57%, with no sign wrong. With the phonons' own scattering they differed by 39%, with no sign wrong, in the 14 that gave a value. Most of the measurements are of films or were read off figures, and three doubtful ones were left out. Other studies of three of our worst misses, which we looked for only afterwards, differ from those used by up to tenfold and lie nearer to ours, so these figures may overstate our errors up to twofold.", "series": ["Crystals in I4/mmm with 2 Pd, 2 Si and 1 X in the primitive cell: Hall coefficients", "Crystals in I4/mmm with 1 Lu, 2 Si and 2 X in the primitive cell: Hall coefficients"], "doubts": ["Some of these results are doubtful; see the notes after them."], "with_the_phonons'_scattering": "Its phonons weren't calculated, so its stability is unchecked too.", "Hall_coefficient_at_295_K_for_assumed_scattering_1e-10_m3_C": {"r²SCAN": {"equal_mean_free_paths": {"field along a": 1.42, "field along c": -1.04, "mean": 0.597}, "equal_relaxation_times": {"field along a": 0.812, "field along c": -0.915, "mean": 0.236}}, "PBEsol": {"equal_mean_free_paths": {"field along a": 1.45, "field along c": -0.853, "mean": 0.681}, "equal_relaxation_times": {"field along a": 0.985, "field along c": -0.803, "mean": 0.389}}, "LAK": {"equal_mean_free_paths": {"field along a": 1.39, "field along c": -1.0, "mean": 0.593}, "equal_relaxation_times": {"field along a": 0.709, "field along c": -0.815, "mean": 0.201}}, "HSE06": {"equal_mean_free_paths": {"field along a": 1.38, "field along c": -0.987, "mean": 0.588}, "equal_relaxation_times": {"field along a": 0.604, "field along c": -0.83, "mean": 0.126}}, "r²SCAN with spin–orbit coupling": {"equal_mean_free_paths": {"field along a": 1.41, "field along c": -1.01, "mean": 0.602}, "equal_relaxation_times": {"field along a": 0.919, "field along c": -0.851, "mean": 0.329}}}, "its_mean_for_equal_paths": {"sign": "All 5 methods with a value have it positive, though they share that assumption.", "range_across_methods_1e-10_m3_C": 0.093, "as_percent_of_their_mean_size": 15.0}, "from_that_mean": {"r²SCAN": {"sign": "as of holes", "Hall_density_1e22_per_cm3": 10.5, "Hall_density_per_atom": 1.72, "Hall_mobility_for_each_nm_of_path_cm2_V_s": 0.542}, "PBEsol": {"sign": "as of holes", "Hall_density_1e22_per_cm3": 9.17, "Hall_density_per_atom": 1.51, "Hall_mobility_for_each_nm_of_path_cm2_V_s": 0.623}, "LAK": {"sign": "as of holes", "Hall_density_1e22_per_cm3": 10.5, "Hall_density_per_atom": 1.74, "Hall_mobility_for_each_nm_of_path_cm2_V_s": 0.537}, "HSE06": {"sign": "as of holes", "Hall_density_1e22_per_cm3": 10.6, "Hall_density_per_atom": 1.75, "Hall_mobility_for_each_nm_of_path_cm2_V_s": 0.528}, "r²SCAN with spin–orbit coupling": {"sign": "as of holes", "Hall_density_1e22_per_cm3": 10.4, "Hall_density_per_atom": 1.71, "Hall_mobility_for_each_nm_of_path_cm2_V_s": 0.543}}, "by_band_in_r²SCAN_for_equal_paths": {"about": "The bands near the Fermi level, upwards in energy, but for those with next to no part. Two that a screw axis sticks together on a face of the zone count as one.", "bands": [{"percent_of_the_conductivity": 20.3, "part_of_the_mean_Hall_coefficient_1e-10_m3_C": 0.9}, {"percent_of_the_conductivity": 55.7, "part_of_the_mean_Hall_coefficient_1e-10_m3_C": 0.839}, {"percent_of_the_conductivity": 24.0, "part_of_the_mean_Hall_coefficient_1e-10_m3_C": -1.14}]}, "magnetoresistance": {"about": "The rise of the resistivity in a field, in % and to no finer than 0.001, for equal paths. It depends only on the field times the path. A mean is over fields and currents along x, y and z. These values have no lab check.", "transverse_mean": {"r²SCAN": {"100 T nm": 0.77, "1000 T nm": 26.0}, "PBEsol": {"100 T nm": 0.77, "1000 T nm": 27.0}, "LAK": {"100 T nm": 0.73, "1000 T nm": 25.0}, "HSE06": {"100 T nm": 0.69, "1000 T nm": 25.0}, "r²SCAN with spin–orbit coupling": {"100 T nm": 0.68, "1000 T nm": 26.0}}, "longitudinal_mean": {"r²SCAN": {"100 T nm": 0.34, "1000 T nm": 13.0}, "PBEsol": {"100 T nm": 0.34, "1000 T nm": 13.0}, "LAK": {"100 T nm": 0.35, "1000 T nm": 13.0}, "HSE06": {"100 T nm": 0.34, "1000 T nm": 13.0}, "r²SCAN with spin–orbit coupling": {"100 T nm": 0.28, "1000 T nm": 13.0}}, "in_r²SCAN_at_100_T_nm": {"field along x": {"current along x": 0.41, "current along y": 0.78, "current along z": 0.95}, "field along y": {"current along x": 0.78, "current along y": 0.41, "current along z": 0.95}, "field along z": {"current along x": 0.57, "current along y": 0.57, "current along z": 0.21}}}, "Fermi_surface": {"r²SCAN": {"rho_lambda_1e-16_ohm_m2": {"along a": 14.5, "along c": 7.46, "mean": 11.0}, "mean_speed_1e5_m_s": 7.08, "ballistic_conductance_1e15_S_m2": {"(001)": 0.84, "(100)": 0.583, "(110)": 0.557, "(101)": 0.638, "(111)": 0.581}}, "PBEsol": {"rho_lambda_1e-16_ohm_m2": {"along a": 14.2, "along c": 7.46, "mean": 10.9}, "mean_speed_1e5_m_s": 6.6, "ballistic_conductance_1e15_S_m2": {"(001)": 0.841, "(100)": 0.589, "(110)": 0.562, "(101)": 0.644, "(111)": 0.589}}, "LAK": {"rho_lambda_1e-16_ohm_m2": {"along a": 14.4, "along c": 7.51, "mean": 11.0}, "mean_speed_1e5_m_s": 7.18, "ballistic_conductance_1e15_S_m2": {"(001)": 0.837, "(100)": 0.584, "(110)": 0.557, "(101)": 0.637, "(111)": 0.58}}, "HSE06": {"rho_lambda_1e-16_ohm_m2": {"along a": 14.7, "along c": 7.52, "mean": 11.1}, "mean_speed_1e5_m_s": 8.15, "ballistic_conductance_1e15_S_m2": {"(001)": 0.832, "(100)": 0.576, "(110)": 0.549, "(101)": 0.63, "(111)": 0.573}}, "r²SCAN with spin–orbit coupling": {"rho_lambda_1e-16_ohm_m2": {"along a": 14.5, "along c": 7.54, "mean": 11.1}, "mean_speed_1e5_m_s": 7.0, "ballistic_conductance_1e15_S_m2": {"(001)": 0.831, "(100)": 0.578, "(110)": 0.555, "(101)": 0.632, "(111)": 0.578}}}, "at_0_K": {"Hall_coefficient_1e-10_m3_C": {"r²SCAN": {"equal_mean_free_paths": {"field along a": 1.44, "field along c": -1.06, "mean": 0.604}, "equal_relaxation_times": {"field along a": 0.714, "field along c": -0.92, "mean": 0.17}}}, "largest_change_of_a_component_with_finer_meshes_and_sheets_in_r²SCAN": {"equal_mean_free_paths": {"1e-10_m3_C": 0.002, "percent_of_the_largest_component": 0.2}, "equal_relaxation_times": {"1e-10_m3_C": 0.002, "percent_of_the_largest_component": 0.2}}}, "copper_calculated_likewise": {"Hall_coefficient_at_295_K_1e-10_m3_C": {"with_the_phonons'_scattering": {"r²SCAN": -0.399, "PBEsol": -0.389, "RPBE": -0.477}, "equal_mean_free_paths": {"r²SCAN": -0.357, "PBEsol": -0.358, "LAK": -0.35, "HSE06": -0.375}, "equal_relaxation_times": {"r²SCAN": -0.452, "PBEsol": -0.453, "LAK": -0.444, "HSE06": -0.472}}, "transverse_magnetoresistance_at_100_T_nm_percent": {"r²SCAN": 0.027, "PBEsol": 0.027, "LAK": 0.027, "HSE06": 0.028}}, "structure_in_r²SCAN": {"conventional_cell": {"lengths_A": [4.0733, 4.0733, 9.9464], "angles_deg": [90.0, 90.0, 90.0]}, "primitive_vectors_A": [[-2.0367, 2.0367, 4.9732], [2.0367, -2.0367, 4.9732], [2.0367, 2.0367, -4.9732]], "fractional_sites": [["Lu", 0.0, 0.0, 0.0], ["Pd", 0.75, 0.25, 0.5], ["Pd", 0.25, 0.75, 0.5], ["Si", 0.3852, 0.3852, 0.0], ["Si", 0.6148, 0.6148, 0.0]]}, "notes_on_the_results": {"doubts": ["In r²SCAN its bands' parts of the mean Hall coefficient for equal paths nearly cancel, so unequal scattering could change even its sign."]}, "run_times": ["r²SCAN relaxation of the crystal, with a search for lower electronic states, in our DFT code (5 atoms): 458 s on 32 vCPUs (AMD EPYC 9755).", "r²SCAN Fermi sheets at 295 K, with their orbits in a magnetic field, in our DFT code (5 atoms): 159 s on 16 vCPUs (AMD EPYC).", "r²SCAN Fermi sheets at 0 K, with their orbits in a magnetic field, in our DFT code, 2 runs (5 atoms): 44 to 146 s each on 16 vCPUs (AMD EPYC 9755).", "PBEsol Fermi sheets at 295 K, with their orbits in a magnetic field, in our DFT code (5 atoms): 172 s on 16 vCPUs (Intel Xeon).", "LAK Fermi sheets at 295 K, with their orbits in a magnetic field, in our DFT code (5 atoms): 105 s on 16 vCPUs (AMD EPYC).", "HSE06 Fermi sheets at 295 K, with their orbits in a magnetic field, in our DFT code (5 atoms): 113 s on 16 vCPUs (Intel Xeon).", "r²SCAN with spin–orbit coupling Fermi sheets at 295 K, with their orbits in a magnetic field, in our DFT code (5 atoms): 101 s on 16 vCPUs (AMD EPYC)."]}